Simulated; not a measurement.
{"formula": "Lu3ScO6", "space_group": "R-3", "property": "point defect", "of": {"defect": "interstitial Lu"}, "method": {"name": "r²SCAN supercell at one k-point, searched from several starting structures in PBEsol, relaxed in VASP, given its energies by single points in our DFT code, corrected for its size, and set against HSE06's band edges", "program": "VASP 6.6.1 for the supercells' structures, with our DFT code for their energies, our DFT code for the band edges and the permittivity, and pydefect 0.10.1 for the correction", "known_error": "This sort of defect wasn't checked systematically, but donors' levels deeper than 0.1 eV were 0.4 eV from measured ones on average, and anion vacancies' 0.6 eV; formation energies were 0.5 eV off for Schottky and Frenkel pairs, nearly all in halides, and a like calculation of neutral oxygen vacancies was 0.8 eV off. All those tests but the oxygen vacancies' had VASP's energies for the supercells, and not our DFT code's. The cells weren't relaxed again in our DFT code, which would usually change the energies only slightly. A capture's relaxation and emission peak are more sensitive to that."}, "notes": ["Charges from +3 to −3 were calculated, in a supercell of 80 atoms whose images lie 10.8 Å apart. There, at one mean-value k-point, away from Γ, VASP relaxed 18 defect structures with PBEsol, and then, with r²SCAN, the best at each charge that the defect held. A relaxation stops, often at its first step in the second functional, once it is predicted to gain under 4 meV more in the first or 8 meV in the second, and that gain is counted. One that runs out of steps may have up to 50 meV left. The size correction (after Kumagai and Oba) uses a static permittivity of 11.4 to 13.1 by axis.", "The remaining notes are on the crystal's structure and ground state.", "The gap in r²SCAN is typically 20 to 30% too narrow, by our tests."], "structure": {"cell": {"a": 9.266, "c": 10.786}, "sites": [["Lu", "18f", 0.0411, 0.2666, 0.2062], ["Sc", "3a", 0, 0, 0], ["Sc", "3b", 0, 0, 0.5], ["O", "18f", 0.0258, 0.2112, 0.4024], ["O", "18f", 0.0279, 0.1865, 0.8771]], "relaxed_in": "r²SCAN", "starting_structure": "a guess, made by putting other elements into another crystal's structure, and relaxing or resizing it with learned potentials"}, "values": {"host_band_gap_eV": 5.95, "stable_charges": null, "transition_levels": [{"charges": "+3/+2", "above_valence_band_eV": 3.8, "below_conduction_band_eV": 2.15}, {"charges": "+2/+1", "above_valence_band_eV": null, "below_conduction_band_eV": null}, {"charges": "+1/0", "above_valence_band_eV": null, "below_conduction_band_eV": null}, {"charges": "0/-1", "above_valence_band_eV": null, "below_conduction_band_eV": null}], "formation_energy_with_fermi_level_at_valence_band_top_eV": {"+3": -8.74, "+2": -4.94, "+1": -0.64, "0": null, "-1": 10.37, "-2": 17.12, "-3": 23.02}, "formation_energy_with_fermi_level_in_mid_gap_eV": 0.18, "growth_for_these_energies": {"favours_the_defect": "most", "chemical_potentials_from_elements_at_0_K_eV": {"Lu": 0.0}, "in_equilibrium_with": ["elemental Lu"]}, "opposite_growth": {"chemical_potentials_from_elements_at_0_K_eV": {"Lu": -8.0}, "in_equilibrium_with": ["O₂ gas at 1000 K and 1 bar", "solid Sc₂O₃ from the Materials Project"], "adds_to_formation_energy_eV": 8.0}, "unpaired_electrons": {"+3": 0, "+2": 1, "+1": 0, "0": null, "-1": 2}, "capture_of_a_carrier": {"charge_before": 2, "captures": "hole", "zero_phonon_line_eV": 3.8, "relaxation_energy_eV": 1.26, "mean_phonon_energy_meV": 46, "huang_rhys_factor": null, "classical_barrier_to_nonradiative_capture_eV": null, "emission_peak_if_radiative_eV": 2.54, "emission_width_at_300_K_eV": 0.67}}, "ground_state": {"method": "r²SCAN", "program": "our DFT code", "energy_above_hull_meV_per_atom": 0, "magnetic_order": "none"}, "notes_on_the_results": {"notes": ["Aligned by the mean electrostatic potential, HSE06's valence-band top lies 0.88 eV below r²SCAN's, and its conduction-band bottom 0.29 eV above r²SCAN's, whose gap is 4.78 eV with the supercell's settings. Unless it is said below, a deep level stays put while those edges move, so its depth changes by that edge's shift.", "The formation energies and levels are from single points in our DFT code with r²SCAN, at the same k-point, on the structures that VASP relaxed: the perfect cell's and the defect's at charges of +3, +2, +1, 0, −1, −2 and −3. The elements' energies are our DFT code's too, as the chemical potentials are. The structures, the spins, the orbitals that decide which states count and the relaxation that follows a capture are VASP's. So are r²SCAN's own gap and band edges above, and the energy by which the perfect crystal traps a carrier, which therefore compares only roughly with the energies here.", "At a charge of +3, it has 6 O at 2.13 to 2.25 Å. At a charge of +2, with one unpaired electron and 60% of the atoms' spin on one Sc, it has 6 O at 2.12 to 2.29 Å, and one Sc atom has moved 0.7 Å away from it. At a charge of +1, it has 6 O at 2.13 to 2.33 Å, and one Sc atom has moved 0.9 Å away from it. At a charge of 0, with one unpaired electron, it has 6 O at 2.12 to 2.34 Å, and one Sc atom has moved 0.9 Å away from it. At a charge of −1, with two unpaired electrons and 63% of the atoms' spin on one Sc and three Lu, it has 6 O at 2.12 to 2.34 Å, and one Sc atom has moved 1.0 Å away from it.", "At a charge of −3 it or the atoms near it can rearrange, but the best such structure that was found misses being stable by 0.74 eV where it comes nearest: it has 6 O at 2.12 to 2.37 Å.", "At a charge of +2 the defect can capture a hole from the valence-band top, which frees 3.80 eV. The atoms then move, by 4.0 amu^½ Å in mass-weighted distance, and give 1.26 eV to phonons, so the emission peaks at 2.54 eV. Of that relaxation, 0.27 eV is the correction for the cell's size, mostly for the ions' polarisation beyond it. The motion and its forces are only those within the cell. By the forces that set off that motion, the phonons' mean energy is 46 meV. That makes the band 0.57 eV wide at half its height in the cold, and 0.67 eV at 300 K. The classical barrier to capture and the Huang–Rhys factor are too sensitive to the small forces that were left on the initial structure to be given. Any error in HSE06's gap passes into these energies. Stiff modes rule the phonons' mean energy, so a Huang–Rhys factor made from it would be a lower bound. In our tests in GaN, this method's emission peaks were 0.15 to 0.9 eV too low.", "O₂ is taken as no richer than at 1000 K and 1 bar, and all else is at 0 K. With the Fermi level near enough to the valence-band top its energy is below zero, so it would form until it had pushed the Fermi level back.", "The size correction reaches 1.7 eV, so the energy at a charge of +3 is less sure. By this method, the last electron at a charge of −1 is bound hardly more deeply, if at all, than one that traps itself in the perfect crystal, which gains 0.33 eV with its self-interaction avoided. So it may belong or pass to the host, and that charge may not be stable. The charge 0 is stable by only 0.09 eV, which is within this method's error, so it may not be stable at all. Each charge's spin was chosen at a k-point that splits degenerate levels, and in PBEsol unless another came close there, so a higher one may be the true one. Only its likeliest places were calculated, so a lower one may have been missed. Only the nearest neighbours are listed, so longer bonds may be left out. HSE06 often makes so wide a gap too narrow, by a few tenths of an eV or, in the widest, by over 2 eV, so levels may lie further from one edge or both than is given, and one just inside the true gap may be missed. The edges' error also passes into the formation energies of charged states, and of those with a shallow or localised carrier.", "At some charges this defect may be lower with a carrier that traps itself beside it, since such a trap wasn't sought at every charge. So the values that this is likeliest to change aren't given, and the others are for the structures that were found."]}, "run_times": {"this_property": ["Our DFT code, r²SCAN single point (20 atoms, 54 k-points): 12 s on 4 vCPUs (AMD EPYC).", "Our DFT code, HSE06 single point (20 atoms, 3×3×3 k-mesh): 44 s on 16 vCPUs (AMD EPYC).", "Our DFT code, r²SCAN single point with band energies (20 atoms, 81 k-points, bands at 4 k-points): 15 s on 4 vCPUs (AMD EPYC).", "Our DFT code, r²SCAN DFPT Γ-point phonons, permittivity and Born charges with their ground state (20 atoms, 54 k-points, further k-points of its own for the field's response): 61 s on 16 vCPUs (AMD EPYC).", "pydefect, finite-size charge corrections, 26 runs: 2 to 3 s each on 4 vCPUs, summing to 59 s.", "Our DFT code, r²SCAN single point, 8 runs (1 k-point): from 46 s (81 atoms, charged cell) to 2.6 min (81 atoms, spin-polarised) on 4 vCPUs (Intel Xeon), summing to 12 min.", "Its runs, timed or not, include those on the perfect crystal, and any on an element, but not those behind its hull of competing phases."]}}